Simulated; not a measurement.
{"formula": "MnCO3", "space_group": "R-3c", "property": "the elastic constants, and the bulk, shear and Young's moduli", "method": {"name": "small strains, starting from the crystal as relaxed in r²SCAN+rVV10", "program": "our DFT code", "run_in": "r²SCAN+rVV10", "as_run": ["Our DFT code strained the relaxed crystal, in r²SCAN+rVV10."], "by_quantity": ["bulk modulus: r²SCAN+rVV10, Hill's mean"], "in_general": "The cell is strained slightly along each independent direction, its atoms are relaxed, and the elastic constants are read from the stresses, in the ground state's own method and magnetic order. The moduli are Hill's means for a dense polycrystal at 0 K. They say how a perfect crystal gives at first, and nothing of when it yields or breaks. Our DFT code, VASP or ABINIT gives the forces and stresses, and our own scripts fit the constants to them. Outside our DFT code they also relax the atoms, and they correct VASP's stress for its cutoff."}, "notes": ["Our DFT code strained the relaxed crystal, in r²SCAN+rVV10."], "values": {"bulk_modulus_in_GPa": 115, "shear_modulus_in_GPa": 48, "Young's_modulus_in_GPa": 127}, "structure": {"cell": {"a": 4.762, "c": 15.438}, "sites": [["Mn", "6b", 0, 0, 0], ["C", "6a", 0, 0, 0.25], ["O", "18e", 0.2701, 0, 0.25]], "relaxed_in": "r²SCAN+rVV10", "starting_structure": "a measured one from the Crystallography Open Database"}, "notes_on_the_results": {"notes": ["Elastic constants in GPa (atoms relaxed under strains of about 1%, x along a and y in the plane of a and b): C₁₁ = 223, C₁₂ = 96.0, C₁₃ = 78.2, C₃₃ = 129, C₄₄ = 44.7, C₁₄ = 19.4.", "A polycrystal, by Hill's mean: bulk modulus 115 GPa, shear modulus 48.3 GPa, Young's modulus 127 GPa, Poisson's ratio 0.32."]}, "run_times": {"this_calculation": ["Our DFT code, r²SCAN+rVV10 relaxation in a fixed cell for the elastic constants, 5 runs (10 atoms, 196 k-points, spin-polarised): from 17 s (3 steps) to 59 s (4 steps) on 16 vCPUs, summing to 3.5 min."]}}